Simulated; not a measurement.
{"formula": "Cs3B6H12S4Br", "space_group": "P6_3mc", "property": "Seebeck coefficient against doping and temperature", "of": {"carriers": "holes"}, "method": {"name": "Boltzmann equation at a constant relaxation time, on r²SCAN's bands with spin–orbit coupling", "program": "The DFT code and BoltzTraP2 26.3.1", "known_error": "In our only tests with gaps over 1 eV in r²SCAN, on three oxides and TiCoSb, whose gaps reach 2.2 eV, it fell short of all 14 measured coefficients, typically by a third. Our checks add no k-points between the lines that a note describes, so a value can occasionally be off by several times what they show, above all where many bands cross near an edge, as in a supercell."}, "notes": ["Each mass is that of one parabolic band with as many holes and the same conductivity or Seebeck coefficient.", "The values without an axis are for grains of all orientations side by side.", "While one sign of carrier conducts, the coefficient depends on how the relaxation time changes with energy, and not on its length. The second set of values has scattering in proportion to the density of states, which in doped crystals missed measurements by more, nearly always falling short, and sometimes had the wrong sign.", "Doping only moves the Fermi level in the static crystal's bands, which is crude at 10²¹ per cm³. Phonon drag and polarons are left out, and whether the crystal can be so doped or so heated isn't calculated.", "The remaining notes are on the crystal's structure and ground state.", "The gap in r²SCAN is typically 20 to 30% too narrow, by our tests."], "caution": "Some of these results are doubtful; see the notes after them.", "structure": {"cell": {"a": 10.479, "c": 8.735}, "sites": [["Cs", "6c", 0.159, 0.841, 0], ["B", "6c", 0.2349, 0.7651, 0.3727], ["B", "6c", 0.432, 0.568, 0.662], ["H", "6c", 0.4297, 0.5703, 0.8003], ["H", "6c", 0.4939, 0.5061, 0.6113], ["H", "12d", 0.1089, 0.4107, 0.329], ["S", "2b", "1/3", "2/3", 0.2904], ["S", "6c", 0.2311, 0.7689, 0.5925], ["Br", "2a", 0, 0, 0.2528]], "relaxed_in": "r²SCAN", "starting_structure": "a calculated one from the Materials Project"}, "values": {"net_doping_per_cm3": [1e+18, 1e+19, 1e+20, 1e+21], "seebeck_coefficient_microvolt_per_K": {"300 K": [677, 478, 280, 86], "600 K": [754, 556, 358, 164], "900 K": [802, 604, 406, 211]}, "seebeck_coefficient_with_scattering_by_density_of_states_microvolt_per_K": {"300 K": [663, 464, 264, 55], "600 K": [730, 532, 333, 135], "900 K": [786, 587, 389, 196]}, "seebeck_coefficient_by_axis_microvolt_per_K": {"a": {"300 K": [742, 544, 349, 180], "600 K": [815, 617, 419, 221], "900 K": [838, 639, 441, 241]}, "c": {"300 K": [669, 470, 271, 69], "600 K": [740, 542, 343, 147], "900 K": [792, 593, 395, 201]}}, "conductivity_over_relaxation_time_1e18_per_ohm_m_s": {"300 K": [0.0033, 0.033, 0.32, 2.1], "600 K": [0.0014, 0.014, 0.14, 1.1], "900 K": [0.00087, 0.0087, 0.086, 0.75]}, "conductivity_over_relaxation_time_by_axis_1e18_per_ohm_m_s": {"a": {"300 K": [0.00054, 0.0054, 0.053, 0.47], "600 K": [0.00039, 0.0039, 0.039, 0.37], "900 K": [0.00031, 0.0031, 0.031, 0.29]}, "c": {"300 K": [0.009, 0.089, 0.85, 5.2], "600 K": [0.0034, 0.034, 0.33, 2.5], "900 K": [0.002, 0.02, 0.2, 1.7]}}, "fermi_level_below_the_valence_band_top_eV": {"300 K": [-0.17, -0.11, -0.05, 0.03], "600 K": [-0.39, -0.27, -0.15, -0.02], "900 K": [-0.63, -0.45, -0.27, -0.08]}, "conductivity_mass_in_electron_masses": {"300 K": [8.4, 8.5, 8.8, 14], "600 K": [20, 20, 21, 26], "900 K": [32, 32, 33, 37]}, "seebeck_mass_in_electron_masses": {"300 K": [4.1, 4.1, 4.0, 3.0], "600 K": [3.8, 3.8, 3.7, 3.5], "900 K": [3.6, 3.6, 3.6, 3.5]}, "highest_power_factor_over_relaxation_time_1e10_W_per_m_K2_s": {"300 K": 3.0, "600 K": 3.0, "900 K": 3.4}, "doping_at_that_power_factor_per_cm3": {"300 K": 3e+20, "600 K": 7e+20, "900 K": 1e+21}, "seebeck_coefficient_at_that_power_factor_microvolt_per_K": {"300 K": 197, "600 K": 198, "900 K": 211}, "gap_of_these_bands_eV": 5.38}, "ground_state": {"method": "r²SCAN", "program": "dft", "energy_above_hull_meV_per_atom": 0, "magnetic_order": "none"}, "notes_on_the_results": {"notes": ["The holes are so heavy that they may hop rather than move in bands, which the calculation assumes.", "The bands have a gap of 5.38 eV, against a gap of 5.44 eV without spin–orbit coupling.", "Within 0.3 eV of their top, the valence bands have maxima at K (one valley, in one spin–orbit branch), at M (one valley, in one spin–orbit branch), at K (one valley, in one spin–orbit branch, 0.06 eV lower), at M (one valley, in one spin–orbit branch, 0.07 eV lower) and further off at other points. Valleys with a barrier of under 15 meV between them count as one. Where the coupling parts the spins, a valley that is named for a point may lie beside it. Where two bands cross, the interpolation can make the crossing look like a valley.", "The sums count the calculated bands' states within 1.2 eV of the band edges, with BoltzTraP2's limit on the Fermi function's argument (fd._FD_XMAX) set to 60. For the second set, our script finds the mean squared velocity at each energy in bins of 0.005 meV, on up to eight randomly shifted k-meshes.", "BoltzTraP2 interpolated the bands from 78 k-points that symmetry leaves distinct, and misses further points near the edges by about 2 meV. The crystal's lattice planes lie up to 9.1 Å apart, so each k-point near a band edge was put on a line of 16 across the zone, at right angles to those planes. As a check, the sums were repeated with lines of half as many, with other random shifts. That changes the given tables of Seebeck coefficients and conductivities by 3% or less, with a coefficient's size taken as at least 86 μV/K and at most 500.", "The highest power factor is sought among the dopings of 10¹⁷ to 10²¹ per cm³ that give the coefficient the carriers' own sign, and leave the Fermi level within 0.5 eV of the gap. At 900 K it is still rising at one of those limits."]}, "run_times": {"this_property": ["r²SCAN+SOC single point with band energies, 2 runs (52 atoms, 3×3×3 k-mesh): 54 s (bands at 12 k-points) and 3.1 min (bands at 45 k-points) on 16 vCPUs (Intel Xeon).", "r²SCAN+SOC single point with band energies (52 atoms, 3×3×3 k-mesh, bands at 63 k-points): 5.1 min on 16 vCPUs (Intel Xeon).", "BoltzTraP2, band interpolation and Boltzmann transport, 2 runs (52 atoms, 54 bands): 21 s (42 irreducible k-points) and 22 s (78 irreducible k-points) on 4 vCPUs (AMD EPYC).", "BoltzTraP2, band interpolation and search for valleys (52 atoms, 54 bands, 21 irreducible k-points): 2 s on 4 vCPUs (AMD EPYC).", "Together these used 2.5 vCPU-hours."]}}